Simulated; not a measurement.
{"formula": "BaTeS3", "space_group": "Pna2_1", "property": "band gap under pressure", "method": {"name": "r²SCAN+rVV10, from cells of slightly less and more volume with the shape and atoms relaxed, at 0 K", "program": "dft", "known_error": "In our tests of r²SCAN on nine mostly stiff crystals without moments, the gap's dE/d ln V was on average 1.0 eV from the measured one and its dE/dP 7 meV per GPa, though a soft crystal's error per GPa can be many times that."}, "notes": ["The slopes leave out spin–orbit coupling, which can change them.", "The remaining notes are on the crystal's structure and ground state.", "The gap in r²SCAN+rVV10 is typically 20 to 30% too narrow, by our tests.", "With spin–orbit coupling a gap in r²SCAN+rVV10 is usually too narrow, so it needn't be nearer the real one than the gap without."], "caution": "The crystal's structure or ground state is in some doubt; see the notes after the results.", "structure": {"cell": {"a": 7.886, "b": 6.919, "c": 10.451}, "sites": [["Ba", "4a", 0.1011, 0.041, 0], ["Te", "4a", 0.0539, 0.5334, 0.2191], ["S", "4a", 0.0012, 0.4054, 0.5002], ["S", "4a", 0.181, 0.8244, 0.2909], ["S", "4a", 0.2003, 0.8348, 0.7032]], "relaxed_in": "r²SCAN+rVV10", "starting_structure": "a calculated one from the Alexandria database"}, "values": {"gap_slope_with_pressure_meV_per_GPa": -200, "gap_slope_with_log_volume_eV": 5.79, "least_direct_gap_slope_with_log_volume_eV": 5.79, "hydrostatic_bulk_modulus_GPa": 28.9}, "ground_state": {"method": "r²SCAN+rVV10", "program": "dft", "energy_above_hull_meV_per_atom": 12, "band_gap_eV": 1.56, "band_gap_with_spin_orbit_eV": 1.44, "magnetic_order": "none"}, "notes_on_the_results": {"notes": ["With 2% less and more volume (steps of 0.02 in ln V), and the shape and atoms relaxed, the pressure changes by +0.61 and −0.54 GPa, which is a bulk modulus of 28.9 GPa. Each 1% of volume changes a by 0.35%, b by 0.45% and c by 0.20%.", "The r²SCAN+rVV10 gap changes by −117 meV when squeezed and by +115 meV when stretched, so dE/d ln V is 5.79 eV and dE/dP is −200.5 meV per GPa.", "The gap stays direct, so the least direct gap has nearly the same slope.", "The remaining notes are on the crystal's structure and ground state.", "The crystal lies 12 meV per atom above another structure of this formula, one from the Materials Project in space group Pnma."]}, "run_times": {"this_property": ["r²SCAN+rVV10 relaxation in a fixed cell, 8 runs (20 atoms, 72 k-points): from 24 s (3 steps) to 45 s (5 steps) on 16 vCPUs (AMD EPYC), summing to 4.2 min.", "r²SCAN+rVV10 single point with band energies, 3 runs (20 atoms, 24 k-points, bands at 33 k-points): 16 to 18 s each on 16 vCPUs (AMD EPYC), summing to 51 s.", "Together these used 80 vCPU-minutes."]}}